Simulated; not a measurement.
{"formula": "Ti4NiIr", "space_group": "P4/mmm", "property": "plasma frequency and Fermi velocity", "method": {"name": "r²SCAN", "program": "The DFT code and BoltzTraP2 26.3.1", "known_error": "In our tests on 28 metals, its plasma frequencies missed the measured ones by 13% in the median and were mostly too high, most of all in the magnets Fe and FeSn, at 1.7 and 2.6 times the measured."}, "notes": ["BoltzTraP2 interpolated the bands from 216 irreducible k-points. The sums over the Fermi surface are at 300 K, without spin–orbit coupling. The plasma frequency is Drude's, unscreened. All electrons are taken to have one mean free path λ, which isn't calculated. Correlations that make electrons heavier are left out."], "structure": {"cell": {"a": 3.032, "c": 9.709}, "sites": [["Ti", "2g", 0, 0, 0.3348], ["Ti", "2h", 0.5, 0.5, 0.1543], ["Ni", "1a", 0, 0, 0], ["Ir", "1d", 0.5, 0.5, 0.5]], "relaxed_in": "r²SCAN", "starting_structure": "a calculated one from the Open Quantum Materials Database"}, "values": {"plasma_frequency_eV": 3.93, "rms_fermi_velocity_1e5_m_per_s": 3.92, "resistivity_times_mean_free_path_1e-16_ohm_m2": 12.8, "lowest_plasma_frequency_eV": 2.72, "highest_plasma_frequency_eV": 4.41, "resistivity_times_mean_free_path_along_best_axis_1e-16_ohm_m2": 10.3, "resistivity_times_mean_free_path_along_worst_axis_1e-16_ohm_m2": 25.5}, "ground_state": {"method": "r²SCAN", "program": "dft", "energy_above_hull_meV_per_atom": 22, "magnetic_order": "none"}, "notes_on_the_results": {"notes": ["The plasma frequency is 4.41 eV in the ab plane and 2.72 along c, with a root mean square of 3.93. On their own k-mesh, these sums have 0.57 states per eV and atom at the Fermi level.", "The resistivity times λ is 10.3 × 10⁻¹⁶ Ω m² in the ab plane and 25.5 along c, with a harmonic mean of 12.8."]}, "run_times": {"this_property": ["r²SCAN single point with band energies, 3 runs (6 atoms, 486 k-points): from 12 s (bands at 90 k-points) to 19 s (bands at 320 k-points) on 4 vCPUs (AMD EPYC), summing to 48 s.", "BoltzTraP2, band interpolation and Boltzmann transport, 2 runs (6 atoms): 3 s (6 bands, 90 irreducible k-points) and 3 s (7 bands, 216 irreducible k-points) on 4 vCPUs (AMD EPYC).", "Together these used 3.6 vCPU-minutes."]}}